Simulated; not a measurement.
{"formula": "Ag2HgICl3", "space_group": "Cm", "property": "orbital make-up of the electronic states", "method": {"name": "r²SCAN+rVV10, with Löwdin's projections of the states", "program": "our DFT code", "known_error": "In our tests on 61 crystals, our DFT code and VASP agreed within 0.05 eV on a centre and 1 point on a share nine times in ten, but another choice of orbitals often changes a share by 10 to 60% of itself, and typically moves a centre by 0.1 eV, or by 0.3 for an early metal's d and 0.7 for a metal's p."}, "notes": ["Our DFT code projects the states on free atoms' orbitals, made orthogonal by Löwdin's method, and our own script averages over energy, so counts and shares are approximate.", "A shell's centre is the mean energy of the middle 80% of its filled states, over all its element's atoms, and its marks are the means around their 10% and 90% points. Its count includes its share of the bonds, so a formally empty shell has one too.", "Energies are from the valence-band top, and states are counted down to −12 eV, or −17 for Hg 5d, I 5p and Cl 3p. A shell may have gaps between its marks, so its centre is a mean and needn't be a level. Weight in a distant band can pull a mark far out, and the centre too.", "The shares of the highest filled and the lowest empty state are means over any states that are degenerate with them. Those within 0.3 eV can differ, since a flatter band nearby can outweigh that state.", "These states are calculated without spin–orbit coupling, which would split Hg 5d and I 5p.", "The remaining notes are on the crystal's structure and ground state.", "r²SCAN+rVV10 puts Cu's and Ag's filled d levels too high, so such a compound's gap is typically 1 to 2 eV too narrow, and can close."], "caution": "Some of these results are doubtful; see the notes after them.", "values": {"filled_shells": {"Ag 4d": {"electrons_per_atom": 9.9, "centre_eV": -2.38, "lower_mark_eV": -3.8, "upper_mark_eV": -0.9}, "Hg 5d": {"electrons_per_atom": 9.9, "centre_eV": -6.51, "lower_mark_eV": -7.1, "upper_mark_eV": -5.1}, "I 5p": {"electrons_per_atom": 5.3, "centre_eV": -2.31, "lower_mark_eV": -4.6, "upper_mark_eV": -0.3}, "Cl 3p": {"electrons_per_atom": 5.6, "centre_eV": -3.03, "lower_mark_eV": -4.9, "upper_mark_eV": -0.9}}, "shares_within_0.3_eV_of_the_valence_band_top_percent": {"Ag 4d": 38, "Cl 3p": 30, "I 5p": 30, "the rest": 2}, "shares_within_0.3_eV_of_the_conduction_band_bottom_percent": {"I 5p": 21, "Cl 3p": 10, "Hg 5d": 2, "Ag 4d": 2, "the rest": 65}, "shares_of_the_highest_filled_state_percent": {"Ag 4d": 39, "Cl 3p": 35, "I 5p": 23, "the rest": 2}, "shares_of_the_lowest_empty_state_percent": {"I 5p": 21, "Cl 3p": 6, "Hg 5d": 3, "Ag 4d": 2, "the rest": 67}}, "structure": {"cell": {"a": 13.54, "b": 4.215, "c": 6.785, "beta": 112.15}, "sites": [["Ag", "2a", 0, 0, 0], ["Ag", "2a", 0.2536, 0, 0.2186], ["Hg", "2a", 0.523, 0, 0.5308], ["I", "2a", 0.3707, 0, 0.695], ["Cl", "2a", 0.1386, 0, 0.8088], ["Cl", "2a", 0.6215, 0, 0.2941], ["Cl", "2a", 0.8784, 0, 0.2159]], "relaxed_in": "r²SCAN+rVV10", "starting_structure": "a calculated one from the Open Quantum Materials Database"}, "ground_state": {"method": "r²SCAN+rVV10", "program": "our DFT code", "energy_above_hull_meV_per_atom": 23, "magnetic_order": "none"}, "notes_on_the_results": {"notes": ["The rest of the states lies in shells that aren't named, such as most elements' outer s, or in no orbital, as between the atoms. At the conduction-band bottom it is so large that the named shells are a poor description. Most metals' empty p shells aren't projected on, so their neighbours' counts and shares take in part of that weight.", "The remaining notes are on the crystal's structure and ground state.", "The crystal's relaxation began in space group P1 with 7 atoms in the primitive cell, and ended within 0.03 Å of the higher symmetry of space group Cm."]}, "run_times": {"this_property": ["Our DFT code, r²SCAN+rVV10 single point with density of states (7 atoms, 112 k-points, 1,134-point k-mesh for the density of states): 86 s on 16 vCPUs (Intel Xeon)."]}}